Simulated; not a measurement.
{"formula": "Tl2YGaBr6", "space_group": "R3", "property": "Bader charges", "method": {"name": "r²SCAN+rVV10, with Bader's analysis of the density", "program": "our DFT code", "known_error": "In our tests on over 100 crystals, our DFT code's and VASP's mean charges of an element differed by 0.01 e in the median, and by about 0.3 e at most, in perchlorates, where our DFT code's match a calculation with all the electrons."}, "notes": ["A Bader charge is not an oxidation state: in a salt it's usually smaller, and in an alloy it also counts how the atoms share the space.", "Our own script averages the atoms' charges, and gives any maximum of the density on a bond between two like atoms of a non-metal or metalloid to those atoms.", "The values leave out spin–orbit coupling.", "The remaining notes are on the crystal's structure and ground state.", "The gap of a halide in r²SCAN+rVV10 is typically 25 to 35% too narrow, by our tests.", "With spin–orbit coupling a gap in r²SCAN+rVV10 is usually too narrow, so it needn't be nearer the real one than the gap without."], "structure": {"cell": {"a": 8.066, "c": 18.362}, "sites": [["Tl", "3a", 0, 0, 0], ["Tl", "3a", 0, 0, 0.4822], ["Y", "3a", 0, 0, 0.7153], ["Ga", "3a", 0, 0, 0.2233], ["Br", "9b", 0.0139, 0.4136, 0.4622], ["Br", "9b", 0.0798, 0.7066, 0.2897]], "relaxed_in": "r²SCAN+rVV10", "starting_structure": "a calculated one from the Alexandria database"}, "values": {"mean_charges_e": {"Tl": 0.72, "Y": 2.08, "Ga": 0.7, "Br": -0.7}, "mean_basin_volumes_Å3": {"Tl": 35.1, "Y": 14.7, "Ga": 23.5, "Br": 39.4}}, "ground_state": {"method": "r²SCAN+rVV10", "program": "our DFT code", "energy_above_hull_meV_per_atom": 82, "magnetic_order": "none"}, "run_times": {"this_property": ["Our DFT code, r²SCAN+rVV10 single point with Bader charges (10 atoms, 5×5×5 k-mesh): 46 s on 4 vCPUs (Intel Xeon)."]}}